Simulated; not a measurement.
{"formula": "Zr6InC", "space_group": "R-3", "property": "relaxed structure and formation energy", "method": {"name": "r²SCAN", "program": "dft", "known_error": "On alloys and other crystals with few anions or none in our tests, it missed measured formation enthalpies by 0.05 eV per atom and volumes by 1.5% on average. Its competing phases and elements may have used any of our builds. Put on one zero, their energies agreed within 0.13 meV per atom in nine of ten, but about one magnetic run in fifty ended in another state."}, "notes": ["A learned potential took the relaxation's first steps, and DFT finished it. No distortion of lower symmetry was looked for, except any that an order of spins or orbitals brings, so the crystal may be unstable against one.", "The hull is built from a list of measured and predicted phases of these elements, in the same method. Most of those were relaxed by a learned potential and then loosely by DFT, which in a few left the potential's cell as it was.", "In our tests the cohesive energies of 22 transition metals missed by 0.4 eV per atom on average, and a compound carries its elements' errors in proportion.", "The states at the Fermi level are averaged over about 0.1 eV.", "The formation energy is relative to ω-Zr (lower in r²SCAN than its usual form), tetragonal In and graphite.", "Our list of phases has no other structure of this formula, so none was compared."], "caution": "Some of these results are doubtful; see the notes after them.", "values": {"formation_energy_eV_per_atom": -0.346, "energy_above_hull_meV_per_atom": 80, "cohesive_energy_eV_per_atom": 5.87, "band_gap_eV": 0.0, "states_at_fermi_level_per_eV_per_atom": 0.62, "unenhanced_sommerfeld_coefficient_mJ_per_K2_per_mol_of_atoms": 1.47, "density_g_per_cm3": 6.64, "volume_Å3_per_atom": 21.06, "magnetic_order": "ferromagnetic", "kind_of_order_is_decided_in_this_method": false, "net_moment_μB_per_formula_unit": 1.06, "dimensions_of_bonding": 3, "is_polar": false, "nearest_neighbours_Å": {"Zr–C": 2.27, "Zr–In": 3.19}, "neighbours": {"Zr": "1 C at 2.27 Å, 10 Zr at 3.11 to 3.67 Å and 2 In at 3.19 and 3.24 Å", "In": "12 Zr (6 at 3.19 and 6 at 3.24 Å) [cuboctahedron]", "C": "6 Zr at 2.27 Å [CZr₆ octahedron]"}, "lowest_mixture_of_other_formulas": [{"formula": "Zr3In", "space_group": "Pm-3m", "share_of_atoms": 0.5, "formation_energy_eV_per_atom": -0.298, "structure_is_from": "the Materials Project"}, {"formula": "Zr2C", "space_group": "Fd-3m", "share_of_atoms": 0.375, "formation_energy_eV_per_atom": -0.741, "structure_is_by_analogy": true}, {"formula": "Zr", "share_of_atoms": 0.125}], "energy_above_that_mixture_meV_per_atom": 80}, "structure": {"cell": {"a": 8.648, "c": 7.805}, "sites": [["Zr", "18f", 0.0733, 0.245, 0.6616], ["In", "3a", 0, 0, 0], ["C", "3b", 0, 0, 0.5]], "relaxed_in": "r²SCAN", "before_relaxation": {"source": "a calculated one from the Alexandria database", "space_group": "R-3", "cell": {"a": 8.641, "c": 7.859}, "sites": [["Zr", "18f", 0.0693, 0.2441, 0.6624], ["In", "3a", 0, 0, 0], ["C", "3b", 0, 0, 0.5]]}}, "notes_on_the_results": {"notes": ["The magnetic order is undecided, since the lowest states are too close to rank with confidence. DFT often gives a metal weak moments that the real one lacks, so this one's may not be real."]}, "run_times": {"relaxation_and_ground_state": ["The learned potential PET-MAD, first guess at the structure, which DFT may not use (8 atoms): 13 s on 4 vCPUs (Intel Xeon).", "r²SCAN single point, 8 runs (8 atoms): from 12 s (176 k-points, light settings) to 80 s (176 k-points, spin-polarised, light settings) on 4 vCPUs (Intel Xeon), summing to 4.2 min.", "r²SCAN single point, 5 runs (spin-polarised): from 9 s (8 atoms, 540 k-points) to 29 s (8 atoms, 176 k-points, light settings) on 16 vCPUs, summing to 81 s.", "r²SCAN relaxation, 3 runs (8 atoms): from 8 s (540 k-points, 5 steps) to 29 s (250 k-points, spin-polarised, 6 steps) on 16 vCPUs, summing to 46 s.", "r²SCAN single point with band energies (8 atoms, 540 k-points, bands at 222 k-points, spin-polarised): 36 s on 16 vCPUs (Intel Xeon).", "Together these used 61 vCPU-minutes."]}}